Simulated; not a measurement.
{"formula": "C13H23N3O3", "space_group": "P1", "property": "band gap", "method": {"name": "HSE06, without phonons or spin–orbit coupling, but for the values that name the coupling", "program": "dft", "known_error": "In our tests on crystals of molecules or rare-gas atoms, HSE06's gap was 2 to 4.6 eV narrower than our G₀W₀'s and 3.8 narrower than one measured band gap, though 0.3 above one edge of absorption."}, "notes": ["HSE06's band edges were sought on its k-mesh, at points where the ground state's bands lie at or near their edges, and where its own levels pointed to a narrower gap. So a place that symmetry doesn't fix is usually taken from those bands, and is only rough.", "Coordinates of k are in the reciprocal axes of the conventional cell."], "values": {"band_gap_eV": 6.12, "gap_type": "indirect", "valence_top_at": "zone-boundary point k = (0, 0.5, −0.5)", "conduction_bottom_at": "zone-boundary point k = (0.5, 0, 0)", "least_direct_gap_eV": 6.2, "least_direct_gap_at": "near k = (0.14, −0.2, 0.28)", "band_gap_with_spin_orbit_eV": 6.12}, "structure": {"cell": {"a": 5.677, "b": 7.832, "c": 9.093, "alpha": 115.34, "beta": 98.61, "gamma": 101.73}, "sites": [["C", "1a", 0, 0, 0], ["C", "1a", -0.0052, 0.877, 0.8143], ["C", "1a", 0.0041, 0.5841, 0.5739], ["C", "1a", 0.0489, 0.5724, 0.8385], ["C", "1a", 0.0238, 0.381, 0.5478], ["C", "1a", 0.1586, 0.4216, 0.7233], ["C", "1a", 0.2683, 0.0694, 0.1102], ["C", "1a", 0.417, 0.7599, 0.3295], ["C", "1a", 0.457, 0.0722, 0.5704], ["C", "1a", 0.5303, 0.5959, 0.2416], ["C", "1a", 0.7536, 0.5659, 0.4714], ["C", "1a", 0.8179, 0.8841, 0.0576], ["C", "1a", 0.9204, 0.1815, 0.0166], ["H", "1a", 0.0427, 0.2708, 0.9775], ["H", "1a", 0.1588, 0.6603, 0.5442], ["H", "1a", 0.1645, 0.6602, 0.968], ["H", "1a", 0.1276, 0.2887, 0.7386], ["H", "1a", 0.1247, 0.3228, 0.4541], ["H", "1a", 0.2819, 0.1756, 0.2398], ["H", "1a", 0.3279, 0.9479, 0.1148], ["H", "1a", 0.2822, 0.0125, 0.5921], ["H", "1a", 0.3989, 0.1427, 0.0631], ["H", "1a", 0.359, 0.4869, 0.7474], ["H", "1a", 0.4239, 0.1576, 0.5051], ["H", "1a", 0.3867, 0.4581, 0.2033], ["H", "1a", 0.5943, 0.1704, 0.6914], ["H", "1a", 0.5615, 0.5994, 0.1271], ["H", "1a", 0.6326, 0.8171, -0.032], ["H", "1a", 0.7208, 0.9107, 0.5332], ["H", "1a", 0.7305, 0.137, 0.9387], ["H", "1a", 0.8002, 0.9861, 0.1802], ["H", "1a", 0.8827, 0.7702, 0.0735], ["H", "1a", 0.9253, 0.2732, 0.1481], ["H", "1a", 0.8647, 0.4982, 0.8411], ["H", "1a", 0.8366, 0.278, 0.5064], ["H", "1a", 0.9252, 0.6594, 0.3228], ["O", "1a", 0.201, 0.7439, 0.2621], ["O", "1a", 0.5584, 0.5147, 0.5054], ["O", "1a", 0.9703, 0.9482, 0.7163], ["N", "1a", 0.0222, 0.6944, 0.7552], ["N", "1a", 0.5568, 0.9152, 0.4744], ["N", "1a", 0.759, 0.6042, 0.3407]], "relaxed_in": "r²SCAN+rVV10", "starting_structure": "a measured one from the Crystallography Open Database"}, "ground_state": {"method": "r²SCAN+rVV10", "program": "dft", "energy_above_hull_meV_per_atom": 111, "band_gap_eV": 4.96, "magnetic_order": "none"}, "notes_on_the_results": {"notes": ["Spin–orbit coupling doesn't change the gap in r²SCAN on this structure, and so is taken not to change HSE06's.", "The remaining notes are on the crystal's structure and ground state.", "Its volume ends 8% smaller than in the measured structure from which it began. The calculation leaves out thermal and zero-point expansion."]}, "run_times": {"this_property": ["HSE06 single point with band energies (42 atoms, 18 k-points, bands at 8 k-points): 27 s on 16 vCPUs (AMD EPYC).", "r²SCAN single point, 2 runs (42 atoms): 8 s (36 k-points) and 21 s (120 k-points) on 16 vCPUs (AMD EPYC).", "r²SCAN single point with band energies, 3 runs (42 atoms, 36 k-points): from 11 s (bands at 15 k-points) to 21 s (bands at 150 k-points) on 16 vCPUs (AMD EPYC), summing to 49 s.", "r²SCAN+SOC single point with band energies (42 atoms, 36 k-points, with a search for the band edges over many further k-points): 83 s on 16 vCPUs (AMD EPYC).", "Together these used 50 vCPU-minutes.", "Of these, the runs added for a study of the band edges with spin–orbit coupling (methods run: r²SCAN, r²SCAN+SOC) used 43 vCPU-minutes.", "A calculation may also rest on runs that weren't added for it."]}}